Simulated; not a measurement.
{"film": "amorphous InGaZnO₄", "defect": "two H in an oxygen vacancy", "method": "Plane-wave PAW DFT in VASP 6.6.1, with the potentials In_d, Ga_d_GW, Zn, O and H, at 450 eV, in a periodic amorphous cell of about 72 metal atoms, made self-consistent at the one k-point (¼, ¼, ¼). Each run begins with a rough one in PBEsol, which in a charged cell gives a BRMIX warning, as it starts from neutral atoms. Every run is a single point at a structure that r²SCAN relaxed in our DFT code, in a cell that a learned potential had quenched. A defect's structure is a minimum from a search about one site. It needn't be the lowest there, nor its charge the stable one. The cell has one defect for about 100 O, and a uniform background cancels any charge. Its O are matched to the perfect film's by the least movement, which also names any vacant site, and a distance from the defect is from the nearest of that site and its H. r²SCAN and LAK are meta-GGAs, and HSE06 is a screened hybrid. A shift is a core electron's binding energy, as XPS sees it, less its element's mean in the perfect cell. An initial-state shift has no hole, and is that of the depth of r²SCAN's 1s level, for the metals too. A shift with the hole comes from the cost in total energy of taking an electron from one atom's O 1s, In 3d, Ga 2p or Zn 2p shell and out of the cell, while the valence electrons relax, without spin, and the atoms and the other core electrons are held. That cost less the 1s level's depth is set against its mean over eight O, or two atoms of that metal, drawn at random from the perfect cell, and the difference is added to the initial-state shift. A defect's cell is aligned with the perfect one on the levels of the half of the atoms that lie furthest from the defect. The atoms described are any hydroxyl's O, the nearest metal to any H on metal and, where electrons are trapped, the nearby metal or pair of metals whose spheres gain most s electrons in r²SCAN. Beside an H, those must also match the metals that hold the electrons in our DFT code. If that leaves no O or no metal, the most changed one is added, which is that within 4 Å whose 1s level the defect moves most, up or down. In, Ga and Zn count as bonded to O within 2.65, 2.35 and 2.5 Å, and to H within 2.45, 2.2 and 2.25, and H to O within 1.3.", "film's_making": "The film is modelled by 8 cubic, periodic and stoichiometric cells of 168 atoms, with no surface and no hydrogen of their own. A learned potential cooled each from a melt, at 10 K/ps from 1,900 to 700 K, at no pressure. r²SCAN relaxed the cells to zero pressure, though a cube keeps a shear stress of about 1 GPa, and aged them: it put a vacancy (neutral, and +2) or a proton at each O, or a hydride beside each metal atom, relaxed, undid that and relaxed again, and kept any form that was over 0.04 eV lower with no O–O or metal–metal bond. A wider search can still find lower ones. A sputtered or ALD film isn't made so, and its structure may differ.", "known_errors": "An initial-state shift can have the wrong sign beside a defect: in our first 450 or so defects, r²SCAN's hole added 0.4 to 1.0 eV at a hydroxyl, and took 0.3 to 1.0 eV from a metal with trapped electrons, 0.2 ± 0.1 from a hydride's metal and 0.1 ± 0.2 from an O beside a vacancy. Beside a charged defect that was alone, with no free carriers, the shifts would be roughly 0.2 eV higher for each positive charge and lower for each negative one, which can be 100% of them, and that isn't added. The few drawn atoms leave the zero of the shifts with a hole unsure by about 0.04 eV, or 8% of a shift of 0.5 eV. In five defects' cells, a cutoff of 600 eV or four k-points moved r²SCAN's shifts by at most 0.01 eV, or 2% of their mean size. Between gases, such shifts were within about 5% of those of PySCF with all electrons, though each metal had only two or three gases. No larger cell was tried, and no second code has repeated a film.", "lab_check": "Against hydroxyls' measured O 1s shifts in eight crystalline hydroxides and oxyhydroxides, r²SCAN's were 14% (0.16 eV) off on average, mostly too small, which passes our bar of 25%. LAK's and HSE06's were 12% off. In amorphous InGaZnO₄, ZnGa₂O₄ and ZnAl₂O₄, seven separations of O 1s from a metal's line, less the same in that metal's own oxide, were 92% (0.23 eV) off in r²SCAN, which misses that bar, though the sources themselves scatter by 0.1 to 0.3 eV. The shifts of metal–metal bonds in GaSe and InSe had the right sign and were 33% too small, but are too few for a test. No shift at a vacancy or a hydride was checked.", "series": "XPS shifts: pairs of H in oxygen vacancies in amorphous InGaZnO₄", "cell": {"name": "cell 1, site 81", "atoms_with_no_defect": "In24 Ga24 Zn24 O96", "side_Å": 12.93, "film's_density_g/cm³": 5.84}, "charge": "+2", "hydrogen_is": "one H on metal and a hydroxyl", "metals_about_the_vacant_site_in_the_perfect_film": "InGa2", "atoms_within_4_Å_of_the_defect_or_described_below,_by_their_numbers_in_this_cell,_xyz_in_Å": "the vacant site: -0.12 0.14 -0.38; H 167: 0.00 0.00 0.00; H 168: -2.13 -1.87 -0.53; O 100: -1.44 -2.15 0.09; Ga 43: -1.28 -0.31 1.06; O 80: -3.34 -0.46 -1.16; Ga 44: -0.83 2.04 -0.91; O 135: 0.38 1.36 -2.13; In 0: 2.15 -0.19 -0.47; Ga 30: -4.28 -1.49 0.30; O 102: -1.61 1.62 0.78; Zn 61: 0.01 -2.56 -1.39; Ga 40: -2.06 -3.60 1.34; O 116: -0.92 -1.57 -2.81; O 74: -3.11 -0.58 1.51; O 155: 1.41 -2.19 -0.09; O 128: -3.81 -3.17 0.99; O 85: -0.31 -1.04 2.50; In 18: -2.97 -1.30 -3.14; O 154: 2.39 0.43 1.66; Zn 67: -0.52 0.35 -3.42; O 104: -5.27 -2.35 -1.09; Zn 51: 1.07 0.24 3.07; O 87: -3.02 -3.58 -3.29; O 109: -0.36 -4.53 -1.66; O 99: 0.18 3.54 -0.60; O 157: 2.86 1.83 -0.64; Zn 70: 0.84 -2.63 2.03; O 73: -2.17 -5.27 0.20; O 147: -2.41 2.42 -1.81; In 22: -2.35 -5.17 -1.94; O 91: -0.23 -4.20 1.58; Ga 26: -3.86 1.30 -1.50; O 129: 2.91 -0.49 -2.61; In 8: 1.78 3.13 -2.06; Zn 57: -5.07 -4.37 0.21", "about_this_form": ["The film doesn't go back once this defect is undone, so its changes include a lasting rearrangement."], "atoms": [{"line": "O 1s of atom 100", "is": "a hydroxyl's O", "neighbours_(and_how_many_O_each_metal_has)": "Ga at 2.02 Å (5 O), Ga at 2.08 Å (4 O), Zn at 2.10 Å (5 O); H at 0.971 Å", "from_the_defect_Å": 0.97, "in_the_perfect_film": "Ga at 1.86 Å (4 O), Zn at 2.02 Å (5 O), Ga at 2.07 Å (5 O), Zn at 2.15 Å (4 O)", "moved_from_there_Å": 0.29, "initial-state_shift_in_r²SCAN_eV": 1.19, "of_which_the_change_from_the_perfect_film_eV": 1.29, "shift_with_the_hole_eV": {"r²SCAN": 1.87, "LAK": 2.02, "HSE06": 1.88}}, {"line": "Ga 2p of atom 43", "is": "the nearest metal to an H on metal", "neighbours": "O at 1.89, 1.90, 1.98 and 2.08 Å; H at 1.69 Å; nearest metal Ga at 3.09 Å", "from_the_defect_Å": 1.69, "in_the_perfect_film": "O at 1.89, 1.89, 1.93, 2.06 and 2.07 Å; nearest metal Zn at 2.92 Å", "moved_from_there_Å": 0.11, "initial-state_shift_in_r²SCAN_eV": 0.53, "of_which_the_change_from_the_perfect_film_eV": 0.3, "shift_with_the_hole_eV": {"r²SCAN": 0.35, "LAK": 0.4, "HSE06": 0.38}}], "other_atoms_within_4_Å": {"columns": "the atom (and its neighbours), its distance from the defect in Å, its initial-state shift in r²SCAN, and the change in that from the perfect film, in eV", "rows": ["O 80 (InGa2) 1.96 0.46 0.04", "Ga 44 (4 O, was 5 O) 2.09 0.08 0.51", "O 135 (InGaZn) 2.18 0.07 0.80", "In 0 (5 O and 1 H, was 6 O) 2.21 0.44 0.40", "Ga 30 (5 O) 2.33 0.09 0.00", "O 102 (InGa2, was In2Ga2) 2.40 0.53 0.55", "Zn 61 (5 O) 2.40 -0.19 -0.03", "Ga 40 (5 O, was 4 O) 2.56 0.13 0.05", "O 116 (In2Zn2) 2.60 0.02 -0.06", "O 74 (Ga3) 2.61 0.05 -0.03", "O 155 (In2Zn2) 2.61 0.04 -0.06", "O 128 (Ga2Zn) 2.62 -0.48 -0.17", "O 85 (InGaZn2) 2.72 0.40 0.02", "In 18 (5 O) 2.80 0.26 0.00", "O 154 (In2GaZn) 2.94 0.04 0.08", "Zn 67 (4 O) 3.07 0.22 0.16", "O 104 (In2GaZn) 3.23 -0.41 -0.12", "Zn 51 (4 O) 3.26 0.22 0.13", "O 87 (In3Ga) 3.37 0.59 -0.09", "O 109 (InGaZn2) 3.39 0.02 -0.15", "O 99 (In2Ga) 3.42 -0.21 0.37", "O 157 (In3Zn) 3.43 -0.13 0.14", "Zn 70 (5 O, was 4 O) 3.43 0.09 -0.28", "O 73 (InGa2Zn, was InGa2) 3.48 0.12 -0.42", "O 147 (Ga2Zn) 3.53 0.33 0.13", "In 22 (5 O) 3.60 0.26 -0.25", "O 91 (InGaZn2, was InZn3) 3.68 -0.12 0.10", "Ga 26 (4 O) 3.73 0.20 0.06", "O 129 (In2GaZn) 3.81 0.02 0.01", "In 8 (6 O) 3.92 -0.34 0.25", "Zn 57 (5 O) 3.93 -0.18 -0.18"]}, "initial-state_shifts_in_r²SCAN_of_the_cell's_94_O_other_than_a_hydroxyl's": {"mean_change_from_the_perfect_film_of_the_18_within_4_Å_eV": 0.06, "greatest_eV": {"here": 0.9, "at_the_same_sites_in_the_perfect_film": 0.9}, "number_over_+0.8_eV": {"here": 1, "at_the_same_sites_in_the_perfect_film": 1}}, "rough_addition_to_the_shifts_beside_the_defect_if_it_were_alone,_with_no_background_or_free_carriers,_as_a_point_charge_in_the_film's_calculated_static_permittivity_eV": 0.4, "mean_seconds_for_one_hole_on_16_vCPUs,_with_the_last_two_starting_from_r²SCAN's_orbitals": {"the start in PBEsol": 286, "r²SCAN": 458, "LAK": 534, "HSE06": 2836}, "run_times": ["r²SCAN ground state, with core levels and field gradients, in VASP, 2 runs (168 to 169 atoms): 503 to 577 s each on 16 vCPUs (AMD EPYC, Intel Xeon).", "single points with a core hole in r²SCAN, then LAK, then HSE06, in VASP, 2 runs (169 atoms): 3,939 to 4,290 s each on 16 vCPUs (AMD EPYC).", "LAK ground state, with core levels and field gradients, in VASP (169 atoms): 600 s on 16 vCPUs (AMD EPYC).", "HSE06 ground state, with core levels and field gradients, in VASP (169 atoms): 3,140 s on 16 vCPUs (Intel Xeon)."]}